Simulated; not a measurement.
{"formula": "BaIn2O4", "space_group": "Pnma", "property": "band gap", "method": {"name": "HSE06, without phonons or spin–orbit coupling, but for the values that name the coupling", "program": "dft", "known_error": "In our tests on 31 oxides and halides of Zn, Cd, Ga, In, Ge, Sn or Sb, HSE06's gap was nearly always narrower than the measured one, by 0.55 eV on average."}, "notes": ["HSE06's band edges were sought on its k-mesh, at points where the ground state's bands lie at or near their edges, and where its own levels pointed to a narrower gap. So a place that symmetry doesn't fix is usually taken from those bands, and is only rough.", "Coordinates of k are in the reciprocal axes of the conventional cell."], "structure": {"cell": {"a": 10.158, "b": 3.328, "c": 11.761}, "sites": [["Ba", "4c", 0.2451, 0.25, 0.1514], ["In", "4c", 0.0701, 0.25, 0.3906], ["In", "4c", 0.0793, 0.25, 0.8937], ["O", "4c", 0.0716, 0.25, 0.5744], ["O", "4c", 0.2934, 0.25, 0.8471], ["O", "4c", 0.3857, 0.25, 0.5153], ["O", "4c", 0.4786, 0.25, 0.2825]], "relaxed_in": "r²SCAN", "starting_structure": "a calculated one from the Alexandria database"}, "values": {"band_gap_eV": 3.36, "gap_type": "indirect", "valence_top_at": "near k = (0.29, 0.46, 0.06)", "conduction_bottom_at": "Γ", "least_direct_gap_eV": 3.49, "least_direct_gap_at": "Γ", "band_gap_with_spin_orbit_eV": 3.36}, "measured": ["Measured on BaIn2O4 (monoclinic, P21/c): band gap 2.8 eV (powder, diffuse reflectance)."], "ground_state": {"method": "r²SCAN", "program": "dft", "energy_above_hull_meV_per_atom": 0, "band_gap_eV": 2.5, "magnetic_order": "none"}, "notes_on_the_results": {"notes": ["Spin–orbit coupling doesn't change the gap in r²SCAN on this structure, and so is taken not to change HSE06's."]}, "run_times": {"this_property": ["HSE06 single point with band energies (28 atoms, 24 k-points, bands at 6 k-points): 68 s on 16 vCPUs (AMD EPYC).", "r²SCAN+SOC single point with band energies (28 atoms, 24 k-points, with a search for the band edges over many further k-points): 46 s on 16 vCPUs (AMD EPYC).", "Together these used 30 vCPU-minutes.", "Of these, the runs added for a study of the band edges with spin–orbit coupling (methods run: r²SCAN+SOC) used 12 vCPU-minutes.", "A calculation may also rest on runs that weren't added for it."]}}